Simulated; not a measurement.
{"formula": "Cu3NbTe4", "space_group": "P-43m", "property": "point defect", "of": {"defect": "interstitial Cu"}, "method": {"name": "HSE06 supercell at one k-point, with the atoms held where r²SCAN+rVV10 left them after a search in PBEsol, and corrected for its size", "program": "VASP 6.6.1, with our DFT code for the band gap and the permittivities, and pydefect 0.10.1 for the correction", "known_error": "This sort of defect wasn't checked systematically, but donors' levels deeper than 0.1 eV were 0.3 eV from measured ones on average, and anion vacancies' 0.5 eV."}, "notes": ["Charges from +3 to −1 were calculated, in a supercell of 48 atoms whose images lie 10.2 Å apart. There, at one mean-value k-point, away from Γ, VASP relaxed nine defect structures with PBEsol, and then, with r²SCAN+rVV10, the best at each charge that the defect held. A relaxation stops, often at its first step in the second functional, once it is predicted to gain under 4 meV more in the first or 8 meV in the second, and that gain is counted. One that runs out of steps may have up to 50 meV left. The size correction (after Kumagai and Oba) uses a static permittivity of 9.8.", "Where Cu has a partly filled d or f shell, its levels are less sure, since its structures and spins come from semilocal functionals, and a hybrid too can misplace such a shell.", "Each charge's spin was chosen at a k-point that splits degenerate levels, and in PBEsol unless another came close there, so a higher one may be the true one. Only its likeliest places were calculated, so a lower one may have been missed. Only the nearest neighbours are listed, so longer bonds may be left out.", "The remaining notes are on the crystal's structure and ground state.", "r²SCAN+rVV10 puts Cu's and Ag's filled d levels too high, so such a compound's gap is typically 0.6 to 1.1 eV too narrow, and can close."], "caution": "Some of these results are doubtful; see the notes after them.", "values": {"host_band_gap_eV": 1.52, "stable_charges": [1, 0], "further_charges_may_be_stable": true, "transition_levels": [{"charges": "+1/0", "above_valence_band_eV": null, "below_conduction_band_eV": null}]}, "structure": {"cell": {"a": 5.906}, "sites": [["Cu", "3c", 0, 0.5, 0.5], ["Nb", "1b", 0.5, 0.5, 0.5], ["Te", "4e", 0.2408, 0.2408, 0.2408]], "relaxed_in": "r²SCAN+rVV10", "starting_structure": "a calculated one from the Materials Project"}, "ground_state": {"method": "r²SCAN+rVV10", "program": "our DFT code", "energy_above_hull_meV_per_atom": 0, "magnetic_order": "none"}, "notes_on_the_results": {"notes": ["VASP then ran HSE06 on three of the defect's structures and on the perfect cell, with the atoms held. Those are the states that were stable in r²SCAN or might become so, with any other spin that lay lowest in PBEsol but that neither of the two could hold, and the hybrid hasn't tested any other charge. The valence-band top is the perfect cell's highest level, moved by r²SCAN's step from its k-point to the true top, and the gap of 1.5 eV is HSE06's by our DFT code. These values leave out spin–orbit coupling, which narrows the ground state's gap by 0.08 eV.", "A carrier is widely spread in the hybrid. In so small a cell its exchange with itself and the size correction then make its level too deep, so that isn't settled.", "A charge of −1 isn't counted, since its last carriers are probably the band's own, which only so small a cell holds near the defect.", "As the Fermi level rises through the gap, the defect's charge seems to go from +1 to 0, then −1. (+1/0) isn't settled, and came out 1.16 eV above the valence-band top and 0.36 eV below the conduction-band bottom. (0/−1) isn't settled, and came out 1.50 eV above the valence-band top and 0.02 eV below the conduction-band bottom.", "Counting from the valence-band top, the study from r²SCAN+rVV10's energies, in the same gap, has (+1/0) at 1.23 eV.", "At a charge of +1, it has 3 Cu at 2.60 to 2.64 Å, 3 Te at 2.71 to 2.76 Å and 1 Nb at 2.91 Å. At a charge of 0, with one unpaired electron and 65% of the atoms' spin on four Nb, it has 3 Cu at 2.61 to 2.64 Å, 3 Te at 2.72 Å and 1 Nb at 2.89 Å. At a charge of −1, it has 3 Cu at 2.60 to 2.63 Å, 3 Te at 2.71 Å and 1 Nb at 2.87 Å.", "At a charge of −1 a carrier has a wide orbital, which in so small a cell gains up to 0.11 eV too much by exchange with itself, so it may be bound that much less."]}, "run_times": {"this_property": ["Our DFT code, r²SCAN single point, 2 runs (8 atoms): 13 s (256 k-points) and 15 s (54 k-points) on 4 vCPUs.", "Our DFT code, r²SCAN single point with band energies, 3 runs (8 atoms): from 7 s (54 k-points, bands at 19 k-points) to 11 s (5×5×5 k-mesh, bands at 4 k-points) on 4 vCPUs (Intel Xeon), summing to 26 s.", "Our DFT code, HSE06 single point with band energies (8 atoms, 5×5×5 k-mesh, bands at 5 k-points): 77 s on 16 vCPUs (AMD EPYC).", "Our DFT code, r²SCAN DFPT Γ-point phonons, permittivity and Born charges with their ground state (8 atoms, 5×5×5 k-mesh, further k-points of its own for the field's response): 90 s on 16 vCPUs (AMD EPYC).", "pydefect, finite-size charge corrections, 12 runs: 2 to 3 s each on 4 vCPUs, summing to 27 s.", "Its runs, timed or not, include those on the perfect crystal, and the semilocal search for the defect's structures."]}}